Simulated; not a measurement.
{"formula": "PdScF6", "space_group": "P-1", "property": "surface energy and band edges", "of": {"face": "(0 1 0)", "termination": "F, with 2 F at 1.32 Å beneath it as cut"}, "method": {"name": "r²SCAN on a slab, with HSE06 for the band edges that are marked so", "program": "dft", "known_error": "Magnets with a gap are untested, and on ten faces of other crystals ionisation energies were on average 0.8 eV too low in r²SCAN and 0.4 eV off in HSE06, and up to 1.7 and 1.1 too low."}, "notes": ["The slab was started in the crystal's magnetic order, and no other was tried at the face.", "The band edges are the crystal's own, and leave out the face's states in the gap.", "The moments are sizes, for each element's outermost atoms, however deep those lie. Each is within a sphere whose radius is about 0.4 of its atom's shortest bond, so a change in that bond at the face changes the value by that alone.", "The cut parts a slightly buckled plane of atoms, and a face that ends in the whole plane can have very different values.", "The cut breaks 7.1 Pd–F (2.16 Å) bonds per nm², for the two new faces together.", "The slab's atoms weren't shaken in DFT, so any distortion that orders the orbitals at the face may have been missed. In our tests with a U on six faces whose ions have a choice of orbitals, shaking lowered two surface energies, by 12 and 23%.", "The slab is bare and stoichiometric. A learned potential (PET-OMat) chose its cut and starting positions, from which r²SCAN relaxed it, with its middle held. A reconstruction may have been missed.", "The remaining notes are on the crystal's structure and ground state.", "r²SCAN can choose the wrong magnetic order, or give one to a crystal that really has none."], "caution": "Some of these results are doubtful; see the notes after them.", "structure": {"cell": {"a": 5.105, "b": 5.103, "c": 5.514, "alpha": 62.95, "beta": 89.72, "gamma": 61.48}, "sites": [["Pd", "1a", 0, 0, 0], ["Sc", "1f", 0.5, 0, 0.5], ["F", "2i", 0.1141, 0.1318, 0.2458], ["F", "2i", 0.2401, 0.1431, 0.7519], ["F", "2i", 0.3994, 0.4807, 0.2605]], "relaxed_in": "r²SCAN", "starting_structure": "a calculated one from the Alexandria database", "slab": {"atoms": 80, "thickness_A": 19.2, "surface_cell": {"a": 5.51, "b": 10.21, "gamma": 90.3}}}, "values": {"surface_energy_J_per_m2": 0.51, "ionisation_energy_eV": 8.77, "electron_affinity_eV": 7.76, "ionisation_energy_hse06_eV": 9.98, "electron_affinity_hse06_eV": 7.19, "gap_at_face_eV": 0.69, "filled_surface_states_above_valence_top_eV": 0.15, "empty_surface_states_below_conduction_bottom_eV": 0.17, "tensile_surface_stress_averaged_over_directions_N_per_m": 0.2, "outer_atoms_move_out_from_slab_middle_A": {"F": -0.16}, "moment_within_spheres_of_topmost_atoms_μB": {"Pd": 0.59}, "their_moment_within_spheres_in_the_crystal_μB": {"Pd": 0.63}}, "ground_state": {"method": "r²SCAN", "program": "dft", "energy_above_hull_meV_per_atom": 61, "magnetic_order": "antiferromagnetic"}, "notes_on_the_results": {"notes": ["Those differ slightly, which adds to the error of any difference between the runs, and can by itself fail a check.", "The gap at the face isn't converged with thickness: a thinner slab's is at most 0.34 eV.", "The surface stress isn't converged with thickness: a thinner slab gives -0.2 N/m.", "The remaining notes are on the crystal's structure and ground state.", "Without a U, the gap in r²SCAN of a compound with moments on an open d shell can be several times too narrow."]}, "run_times": {"this_property": ["The learned potential PET-OMat, first guess at the structure, which DFT may not use (16 atoms): 9 s on 4 vCPUs (AMD EPYC).", "The learned potential PET-OMat, screening and relaxations of candidate slabs, 4 runs: from 2.3 min (at most 96 atoms, 1 face) to 11 min (at most 96 atoms, 13 faces) on 16 vCPUs, summing to 21 min.", "r²SCAN relaxation in a fixed cell, 6 runs (spin-polarised, cell with vacuum): from 80 s (48 atoms, 6 k-points, 12 steps) to 9.4 min (160 atoms, 9 k-points, 14 steps) on 16 vCPUs, summing to 31 min.", "r²SCAN single point, 12 runs (spin-polarised): from 21 s (16 atoms, 162 k-points) to 11 min (80 atoms, 60 k-points, cell with vacuum) on 16 vCPUs, summing to 32 min.", "r²SCAN single point with band energies, 3 runs (spin-polarised, cell with vacuum): from 3.1 min (80 atoms, 18 k-points, bands at 22 k-points) to 9.0 min (80 atoms, 60 k-points, bands at 22 k-points) on 16 vCPUs, summing to 19 min.", "r²SCAN single point with band energies (16 atoms, 32 k-points, bands at 1 k-point, spin-polarised): 24 s on 4 vCPUs (Intel Xeon).", "HSE06 single point, 4 runs (spin-polarised): from 28 s (16 atoms, 32 k-points) to 19 min (96 atoms, 4 k-points, cell with vacuum) on 16 vCPUs, summing to 30 min.", "r²SCAN relaxation in a fixed cell, with its SCF unconverged (96 atoms, 4 k-points, spin-polarised, cell with vacuum): 37 min on 16 vCPUs (AMD EPYC).", "r²SCAN relaxation in a fixed cell (96 atoms, 4 k-points, spin-polarised, cell with vacuum, 13 steps): 3.4 h on 32 vCPUs (Intel Xeon).", "Together these used 156 vCPU-hours.", "These runs were for 3 cuts of its faces together."]}}